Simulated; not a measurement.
{"formula": "Ga4SnBi", "space_group": "F-43m", "property": "orbital make-up of the electronic states", "method": {"name": "r²SCAN, with Löwdin's projections of the states", "program": "our DFT code", "known_error": "In our tests on 61 crystals, our DFT code and VASP agreed within 0.05 eV on a centre and 1 point on a share nine times in ten, but another choice of orbitals often changes a share by 10 to 60% of itself, and typically moves a centre by 0.1 eV, or by 0.3 for an early metal's d and 0.7 for a metal's p."}, "notes": ["Our DFT code projects the states on free atoms' orbitals, made orthogonal by Löwdin's method, and our own script averages over energy, so counts and shares are approximate.", "A shell's centre is the mean energy of the middle 80% of its filled states, over all its element's atoms, and its marks are the means around their 10% and 90% points. Its count includes its share of the bonds, so a formally empty shell has one too.", "Energies are from the Fermi level, and states are counted down to −17 eV. A shell may have gaps between its marks, so its centre is a mean and needn't be a level. Weight in a distant band can pull a mark far out, and the centre too.", "Densities of states are of both spins, and are converged to about 5%, except beside narrow peaks and in dips. Those at the Fermi level are averaged over about 0.1 eV, so beside a steep edge they take in its tail.", "The rest of the states lies in shells that aren't named, such as most elements' outer s, or in no orbital, as between the atoms.", "These states are calculated without spin–orbit coupling, which would split Bi 6p and Sn 5p.", "The remaining notes are on the crystal's structure and ground state.", "r²SCAN puts grey tin, the reference for Sn, about 0.1 eV per atom too far below white tin, the metal (against the real difference in Mehl et al., arXiv:2010.07168). So a metal's formation energy can be about 0.1 eV too high for each Sn atom, as our fit to measured intermetallics also finds, with a wide scatter. That changes its energy above the hull only where elemental Sn is a competing phase."], "values": {"filled_shells": {"Ga 4s": {"electrons_per_atom": 1.3, "centre_eV": -5.2, "lower_mark_eV": -9.6, "upper_mark_eV": -1.0}, "Ga 4p": {"electrons_per_atom": 1.8, "centre_eV": -4.45, "lower_mark_eV": null, "upper_mark_eV": -0.7}, "Sn 5s": {"electrons_per_atom": 1.7, "centre_eV": -6.15, "lower_mark_eV": -9.2, "upper_mark_eV": -1.8}, "Sn 5p": {"electrons_per_atom": 2.0, "centre_eV": -3.13, "lower_mark_eV": -8.7, "upper_mark_eV": -0.5}, "Bi 6s": {"electrons_per_atom": 1.8, "centre_eV": -10.58, "lower_mark_eV": -12.3, "upper_mark_eV": -4.4}, "Bi 6p": {"electrons_per_atom": 2.7, "centre_eV": -3.01, "lower_mark_eV": -7.7, "upper_mark_eV": -0.5}}, "states_at_the_fermi_level_per_eV_per_atom": 0.45, "mean_states_per_eV_per_atom_in_ranges_from_the_fermi_level": {"−1.5 to 0 eV": 0.42, "−0.3 to 0 eV": 0.47, "0 to 0.3 eV": 0.46, "0 to 1.5 eV": 0.46}, "shares_at_the_fermi_level_percent": {"Ga 4p": 37, "Bi 6p": 23, "Ga 4s": 18, "Sn 5p": 15, "Sn 5s": 3, "Bi 6s": 1, "the rest": 3}, "states_at_the_fermi_level_per_eV_per_atom_of_its_element": {"Ga 4s": 0.12, "Ga 4p": 0.25, "Sn 5s": 0.071, "Sn 5p": 0.41, "Bi 6s": 0.025, "Bi 6p": 0.61}}, "structure": {"cell": {"a": 8.082}, "sites": [["Ga", "16e", 0.6254, 0.6254, 0.6254], ["Sn", "4a", 0, 0, 0], ["Bi", "4c", 0.25, 0.25, 0.25]], "relaxed_in": "r²SCAN", "starting_structure": "a calculated one from the Alexandria database"}, "ground_state": {"method": "r²SCAN", "program": "our DFT code", "energy_above_hull_meV_per_atom": 250, "magnetic_order": "none"}, "notes_on_the_results": {"notes": ["Part of Ga 4p lies far down, among the s bands, which pull its lower mark down to −10.0 eV, so that isn't given as a value.", "Within 1.5 eV of the Fermi level the density of states, per eV and atom and averaged over about 0.1 eV, is highest (0.52) at +0.55 eV. Within 1.5 eV of the Fermi level it is lowest (0.35) at −1.35 eV."]}, "run_times": {"this_property": ["Our DFT code, r²SCAN single point with density of states (6 atoms, 8×8×8 k-mesh, 14×14×14 k-mesh for the density of states): 32 s on 4 vCPUs (AMD EPYC)."]}}